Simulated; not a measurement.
{"formula": "Ga3O3(PO4)", "space_group": "R3m", "property": "surface energy and band edges", "of": {"face": "(0 1 -1 2)", "terminations": ["O, with Ga2O at 0.65 Å beneath it as cut", "2 O, with Ga at 0.23 Å beneath it as cut"]}, "method": {"name": "r²SCAN on a slab", "program": "dft"}, "notes": ["The cut breaks 7.5 Ga–O (1.86 to 1.87 Å) and 2.5 P–O (1.58 Å) bonds per nm², for the two new faces together.", "The slab's two sides differ, so its energy and stress are their means, and any pair of numbers is in the order of the terminations.", "The slab is bare and stoichiometric. A learned potential (PET-OMat) chose its cut.", "The remaining notes are on the crystal's structure and ground state.", "The gap in r²SCAN is typically 20 to 30% too narrow, by our tests."], "caution": "Some of these results are doubtful; see the notes after them.", "structure": {"cell": {"a": 7.904, "c": 6.739}, "sites": [["Ga", "9b", 0.1299, 0.8701, 0], ["P", "3a", 0, 0, 0.5894], ["O", "3a", 0, 0, 0.8238], ["O", "9b", 0.207, 0.793, 0.772], ["O", "9b", 0.2265, 0.7735, 0.1965]], "relaxed_in": "r²SCAN", "starting_structure": "a measured one from the Crystallography Open Database", "slab": {"atoms": 66, "thickness_A": 18.1, "surface_cell": {"a": 5.09, "b": 7.9, "gamma": 90.0}}}, "values": {"mean_surface_energy_J_per_m2": null, "ionisation_energy_eV": null, "electron_affinity_eV": null}, "ground_state": {"method": "r²SCAN", "program": "dft", "energy_above_hull_meV_per_atom": 0, "magnetic_order": "none"}, "notes_on_the_results": {"notes": ["As cut, the slab has an electric field inside, from a polar cut or from charge that passes between its sides, and it wasn't relaxed. Another termination of this face needn't have one. Such a field tilts a slab's levels, and makes its energy depend on its thickness. So its figures are unreliable, and none is given as a value."], "on_the_method": {"known_error": "None applies, since it gives no value."}}, "run_times": {"this_property": ["The learned potential PET-OMat, first guess at the structure, which DFT may not use (11 atoms): 14 s on 4 vCPUs (Intel Xeon).", "The learned potential PET-OMat, screening and relaxations of candidate slabs, 5 runs (at most 128 atoms): from 1.7 min (1 face) to 7.7 min (13 faces) on 16 vCPUs, summing to 19 min.", "r²SCAN single point, 21 runs: from 24 s (55 atoms, 16 k-points, cell with vacuum) to 9.8 min (132 atoms, 45 k-points, cell with vacuum) on 16 vCPUs (AMD EPYC), summing to 50 min.", "r²SCAN single point, 9 runs: from 13 s (11 atoms, 96 k-points) to 31 s (22 atoms, 63 k-points) on 4 vCPUs, summing to 2.9 min.", "r²SCAN relaxation in a fixed cell (33 atoms, 12 k-points, cell with vacuum, 6 steps): 2.0 min on 4 vCPUs (Intel Xeon Platinum 8488C).", "r²SCAN relaxation in a fixed cell (55 atoms, 12 k-points, cell with vacuum, 6 steps): 35 s on 16 vCPUs (AMD EPYC).", "r²SCAN single point with band energies (55 atoms, 16 k-points, bands at 29 k-points, cell with vacuum): 55 s on 16 vCPUs (AMD EPYC).", "r²SCAN single point with band energies, 2 runs (11 atoms, bands at 1 k-point): 7 s (4×4×4 k-mesh) and 8 s (54 k-points) on 4 vCPUs (AMD EPYC).", "HSE06 single point with band energies (11 atoms, 54 k-points, bands at 3 k-points): 10 s on 16 vCPUs (AMD EPYC).", "HSE06 single point (33 atoms, 6 k-points, cell with vacuum): 2.8 min on 16 vCPUs (AMD EPYC).", "Together these used 20 vCPU-hours.", "These runs were for 8 cuts of its faces together."]}}